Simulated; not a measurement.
{"formula": "Rh2AuAl8", "space_group": "C2/m", "property": "Mössbauer parameters", "of": {"nucleus": "197Au"}, "method": {"name": "r²SCAN", "program": "dft", "known_error": "Those of linear gold(I) were 11 to 38% too small, and those of square-planar gold(III) up to 1.9 mm/s off, most of all where the measured one is near zero."}, "notes": ["Spin–orbit coupling is left out, which can move the gradients at and beside Au. In our tests it moved some heavy elements' by next to nothing, and Bi's in Bi₂Se₃ by over half.", "The line was fitted to shifts from −1.47 to +2.45 mm/s, so one outside that range may be further off."], "values": {"sites": {"Au": {"isomer_shift_mm_per_s": null, "quadrupole_splitting_mm_per_s": 1.22, "Vzz_1e21_V_per_m2": 11.4, "asymmetry": 0.13, "Vzz_axis": "at 57° to its shortest bond (to Al)"}}}, "structure": {"cell": {"a": 6.984, "b": 13.739, "c": 4.759, "beta": 132.23}, "sites": [["Rh", "4g", 0, 0.3391, 0], ["Au", "2a", 0, 0, 0], ["Al", "4h", 0, 0.1065, 0.5], ["Al", "4i", 0.4458, 0, 0.6984], ["Al", "8j", 0.2443, 0.3182, 0.7494]], "relaxed_in": "r²SCAN", "starting_structure": "a calculated one from the Alexandria database"}, "ground_state": {"method": "r²SCAN", "program": "dft", "energy_above_hull_meV_per_atom": 112, "magnetic_order": "none"}, "notes_on_the_results": {"notes": ["The parameters are for atoms at rest. Velocities are for the γ ray of 77.3 keV. The splitting has the sign of eQVzz, for the ground level's tabulated quadrupole moment Q of +547 mb (Stone, IAEA, INDC(NDS)-0833, 2021).", "At Au the isomer shift comes out as +4.56 mm/s.", "At Au, a coarser mesh of k-points changes the quadrupole splitting by 0.07 mm/s.", "By Löwdin's projections in the DFT code, Au's d orbitals hold 9.50 electrons, and dxy + dx²−y² − (dxz + dyz)/2 − dz² is −0.05, with z along the axis of Vzz. These counts move charge from anions to cations, so they compare only between sites with like neighbours, and to about 0.03 electron. A positive imbalance makes Vzz more positive, but uneven p orbitals, which aren't counted, often outweigh it.", "The isomer shift is against a source in Pt, from the density at the nucleus by a straight line that is fitted to the measured shifts of 12 sites. It misses those by nearly a fifth of their range, so the shift isn't given as a value."]}, "run_times": {"this_property": ["r²SCAN single point with electric field gradients (11 atoms, 1,080 k-points): 79 s on 4 vCPUs (Intel Xeon).", "r²SCAN single point with electric field gradients on a coarser k-mesh as a check (11 atoms, 540 k-points): 85 s on 4 vCPUs (Intel Xeon).", "r²SCAN single point (11 atoms, 540 k-points): 24 s on 16 vCPUs (Intel Xeon).", "Together these used 17 vCPU-minutes."]}}